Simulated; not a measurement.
{"formula": "Mg2HfZr2", "space_group": "I4/mmm", "property": "Bader charges", "method": {"name": "r²SCAN, with Bader's analysis of the density", "program": "our DFT code", "known_error": "In our tests on over 100 crystals, our DFT code's and VASP's mean charges of an element differed by 0.01 e in the median, and by about 0.3 e at most, in perchlorates, where our DFT code's match a calculation with all the electrons."}, "notes": ["A Bader charge is not an oxidation state: in a salt it's usually smaller, and in an alloy it also counts how the atoms share the space.", "Our own script averages the atoms' charges, and gives any maximum of the density on a bond between two like atoms of a non-metal or metalloid to those atoms.", "Electrons between the atoms, as in an electride, count as an atom's unless the density has a maximum there.", "The values leave out spin–orbit coupling."], "structure": {"cell": {"a": 3.174, "c": 22.532}, "sites": [["Mg", "4e", 0, 0, 0.2014], ["Hf", "2a", 0, 0, 0], ["Zr", "4e", 0, 0, 0.402]], "relaxed_in": "r²SCAN", "starting_structure": "a calculated one from the Alexandria database"}, "values": {"mean_charges_e": {"Mg": 0.51, "Hf": 0.08, "Zr": -0.55}, "mean_basin_volumes_Å3": {"Mg": 16.3, "Hf": 22.2, "Zr": 29.3}}, "ground_state": {"method": "r²SCAN", "program": "our DFT code", "energy_above_hull_meV_per_atom": 0, "magnetic_order": "none"}, "run_times": {"this_property": ["Our DFT code, r²SCAN single point with Bader charges (5 atoms, 1,024 k-points): 24 s on 4 vCPUs (AMD EPYC)."]}}